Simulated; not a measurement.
{"formula": "Cu8In3Sn", "space_group": "R3m", "property": "relaxed structure and formation energy", "method": {"name": "r²SCAN", "program": "dft", "known_error": "On alloys and other crystals with few anions or none in our tests, it missed measured formation enthalpies by 0.05 eV per atom and volumes by 1.5% on average. Its competing phases and elements may have used any of our builds. Put on one zero, their energies agreed within 0.13 meV per atom in nine of ten, but about one magnetic run in fifty ended in another state."}, "notes": ["A learned potential took the relaxation's first steps, and DFT finished it. No distortion of lower symmetry was looked for, except any that an order of spins or orbitals brings, so the crystal may be unstable against one.", "The values with spin–orbit coupling rest on a further run, with no atom moved. All the others leave it out.", "The hull is built from a list of measured and predicted phases of these elements, in the same method. Most of those were relaxed by a learned potential and then loosely by DFT, which in a few left the potential's cell as it was.", "In our tests the cohesive energies of 22 transition metals missed by 0.4 eV per atom on average, and a compound carries its elements' errors in proportion.", "The states at the Fermi level are averaged over about 0.1 eV.", "A label such as Cu1 counts that element's sites, in the structure's order.", "The formation energy is relative to fcc Cu, tetragonal In and grey Sn.", "Our list of phases has no other structure of this formula, so none was compared.", "r²SCAN puts grey tin, the reference for Sn, about 0.1 eV per atom too far below white tin, the metal (against the real difference in Mehl et al., arXiv:2010.07168). So a metal's formation energy can be about 0.1 eV too high for each Sn atom, as our fit to measured intermetallics also finds, with a wide scatter. That changes its energy above the hull only where elemental Sn is a competing phase."], "structure": {"cell": {"a": 5.007, "c": 24.495}, "sites": [["Cu", "3a", 0, 0, 0], ["Cu", "3a", 0, 0, 0.5], ["Cu", "9b", 0.1666, 0.8334, 0.0833], ["Cu", "9b", 0.1665, 0.8335, 0.5831], ["In", "3a", 0, 0, 0.1857], ["In", "3a", 0, 0, 0.6892], ["In", "3a", 0, 0, 0.8132], ["Sn", "3a", 0, 0, 0.3118]], "relaxed_in": "r²SCAN", "before_relaxation": {"source": "a calculated one from the Alexandria database", "space_group": "R3m", "cell": {"a": 5.032, "c": 25.428}, "sites": [["Cu", "3a", 0, 0, 0], ["Cu", "3a", 0, 0, 0.5], ["Cu", "9b", 0.1663, 0.8337, 0.0838], ["Cu", "9b", 0.1667, 0.8333, 0.5826], ["In", "3a", 0, 0, 0.1859], ["In", "3a", 0, 0, 0.691], ["In", "3a", 0, 0, 0.8128], ["Sn", "3a", 0, 0, 0.3104]]}}, "values": {"formation_energy_eV_per_atom": -0.006, "energy_above_hull_meV_per_atom": 26, "cohesive_energy_eV_per_atom": 3.47, "band_gap_eV": 0.0, "states_at_fermi_level_per_eV_per_atom": 0.19, "unenhanced_sommerfeld_coefficient_mJ_per_K2_per_mol_of_atoms": 0.44, "density_g_per_cm3": 9.1, "volume_Å3_per_atom": 14.77, "magnetic_order": "none", "formation_energy_with_spin_orbit_eV_per_atom": -0.005, "band_gap_with_spin_orbit_eV": 0.0, "states_at_fermi_level_with_spin_orbit_per_eV_per_atom": 0.19, "dimensions_of_bonding": 3, "is_polar": true, "nearest_neighbours_Å": {"Cu–Cu": 2.5, "Cu–In": 2.89, "Cu–Sn": 2.93}, "neighbours": {"Cu1": "6 Cu (3 at 2.50 and 3 at 2.51 Å), 3 Sn at 2.94 Å and 3 In at 2.94 Å [icosahedron]", "Cu2": "6 Cu at 2.50 Å and 6 In at 2.93 Å [icosahedron]", "Cu3": "6 Cu (4 at 2.50 and 2 at 2.51 Å), 5 In (1 at 2.89, 2 at 2.91 and 2 at 2.94 Å) and 1 Sn at 2.95 Å [icosahedron]", "Cu4": "6 Cu (3 at 2.50 and 3 at 2.51 Å), 4 In (1 at 2.91, 2 at 2.96 and 1 at 2.97 Å) and 2 Sn at 2.93 Å [icosahedron]", "In1": "12 Cu (3 at 2.89, 3 at 2.93 and 6 at 2.96 Å), 3 In at 3.05 Å and 1 Sn at 3.09 Å", "In2": "12 Cu (6 at 2.91, 3 at 2.94 and 3 at 2.97 Å), 1 In at 3.04 Å and 3 Sn at 3.09 Å", "In3": "12 Cu (3 at 2.91, 3 at 2.93 and 6 at 2.94 Å) and 4 In (1 at 3.04 and 3 at 3.05 Å)", "Sn": "12 Cu (6 at 2.93, 3 at 2.94 and 3 at 2.95 Å) and 4 In at 3.09 Å"}, "lowest_mixture_of_other_formulas": [{"formula": "Cu7In3", "space_group": "P-1", "share_of_atoms": 0.833, "formation_energy_eV_per_atom": -0.038, "structure_is_from": "the Materials Project"}, {"formula": "Cu", "share_of_atoms": 0.083}, {"formula": "Sn", "share_of_atoms": 0.083}], "energy_above_that_mixture_meV_per_atom": 26}, "notes_on_the_results": {"notes": ["The relaxed crystal is itself among the listed phases, one from Alexandria.", "No lower state came from starting with parallel spins."]}, "run_times": {"relaxation_and_ground_state": ["The learned potential PET-MAD, first guess at the structure, which DFT may not use (12 atoms): 12 s on 4 vCPUs (AMD EPYC).", "r²SCAN single point, 5 runs (12 atoms): from 11 s (64 k-points, spin-polarised) to 35 s (500 k-points) on 4 vCPUs (AMD EPYC), summing to 1.9 min.", "r²SCAN relaxation, 2 runs (12 atoms, 4 steps): 12 s (256 k-points) and 17 s (500 k-points) on 16 vCPUs (AMD EPYC).", "r²SCAN single point with band energies (12 atoms, 256 k-points, bands at 150 k-points): 17 s on 16 vCPUs (AMD EPYC).", "r²SCAN single point with density of states (12 atoms, 108 k-points, 864-point k-mesh for the density of states): 11 s on 16 vCPUs (AMD EPYC).", "r²SCAN+SOC single point with density of states (12 atoms, 108 k-points, 864-point k-mesh for the density of states): 36 s on 16 vCPUs (AMD EPYC).", "Together these used 33 vCPU-minutes."]}}